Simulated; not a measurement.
{"formula": "CoMnAlO4", "space_group": "P4_122", "property": "band gap", "method": {"name": "HSE06, without phonons or spin–orbit coupling", "program": "dft", "known_error": "In our tests on 44 magnetic insulators of 3d metals, HSE06 missed the measured gap, mostly an edge of absorption, by 0.7 eV on average, and was usually too wide."}, "notes": ["The least direct gap is taken within one spin.", "HSE06's band edges were sought on its k-mesh, at points where the ground state's bands lie at or near their edges, and where its own levels pointed to a narrower gap. So a place that symmetry doesn't fix is usually taken from those bands, and is only rough.", "HSE06 can hold up moments and open a false gap in a compound that is really a metal, as many with one d electron or a mixed valence are.", "Coordinates of k are in the reciprocal axes of the conventional cell.", "The remaining notes are on the crystal's structure and ground state.", "r²SCAN+U can choose the wrong magnetic order, or give one to a crystal that really has none."], "structure": {"cell": {"a": 5.731, "c": 8.635}, "sites": [["Co", "4c", 0.2484, 0.2484, 0.375], ["Mn", "4a", 0, 0.2575, 0], ["Al", "4b", 0.5, 0.2561, 0], ["O", "8d", 0.0379, 0.2567, 0.749], ["O", "8d", 0.2587, 0.4819, 0.9788]], "relaxed_in": "r²SCAN+U (U = 2.3 eV on Co and 1.7 eV on Mn)", "starting_structure": "a calculated one from the Open Quantum Materials Database"}, "values": {"band_gap_eV": 1.89, "gap_type": "indirect, but nearly direct", "valence_top_at": "M", "conduction_bottom_at": "near k = (0.5, 0.5, 0.38)", "least_direct_gap_eV": 1.9, "least_direct_gap_at": "M", "sizes_of_the_largest_moments_within_atomic_spheres_μB": {"Mn": 3.35, "Co": 2.51}}, "ground_state": {"method": "r²SCAN+U", "program": "dft", "energy_above_hull_meV_per_atom": 16, "band_gap_eV": 0.58, "magnetic_order": "ferrimagnetic"}, "notes_on_the_results": {"notes": ["At their nearest, the two edges' k-points lie 0.27 Å⁻¹ apart.", "Both edges belong to the majority spin."]}, "run_times": {"this_property": ["HSE06 single point with band energies (28 atoms, 32 k-points, bands at 2 k-points, spin-polarised): 1.8 min on 16 vCPUs (AMD EPYC)."]}}